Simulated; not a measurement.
{"formula": "NiAuS2", "space_group": "R-3m", "property": "relaxed structure and formation energy", "method": {"name": "r²SCAN", "program": "dft", "known_error": "On magnetic metals in our tests, it missed measured formation enthalpies by 0.08 eV per atom and volumes by 2% on average. Its competing phases and elements may have used any of our builds. Put on one zero, their energies agreed within 0.13 meV per atom in nine of ten, but about one magnetic run in fifty ended in another state."}, "notes": ["A learned potential took the relaxation's first steps, and DFT finished it. No distortion of lower symmetry was looked for, except any that an order of spins or orbitals brings, so the crystal may be unstable against one.", "The values with spin–orbit coupling rest on a further run, with no atom moved and the spins started along c. All the others leave it out.", "The hull is built from a list of measured and predicted phases of these elements, in the same method. Most of those were relaxed by a learned potential and then loosely by DFT, which in a few left the potential's cell as it was.", "In our tests the cohesive energies of 22 transition metals missed by 0.4 eV per atom on average, and a compound carries its elements' errors in proportion.", "The states at the Fermi level are averaged over about 0.1 eV.", "The formation energy is relative to ferromagnetic fcc Ni, fcc Au and orthorhombic S₈.", "Our list of phases has no other structure of this formula, so none was compared.", "Without a U, r²SCAN can turn an insulating sulfide or selenide with moments into a metal, as r²SCAN did GaV₄S₈ in our tests, though most such metals had no gap in HSE06 either.", "r²SCAN can give a metal moments that are too large, or that the real one lacks, and can choose the wrong order."], "caution": "Some of these results are doubtful; see the notes after them.", "values": {"formation_energy_eV_per_atom": -0.336, "energy_above_hull_meV_per_atom": 0, "cohesive_energy_eV_per_atom": 3.83, "band_gap_eV": 0.0, "states_at_fermi_level_per_eV_per_atom": 0.38, "unenhanced_sommerfeld_coefficient_mJ_per_K2_per_mol_of_atoms": 0.91, "density_g_per_cm3": 7.54, "volume_Å3_per_atom": 17.6, "magnetic_order": "antiferromagnetic", "kind_of_order_is_decided_in_this_method": true, "net_moment_μB_per_formula_unit": 0.0, "formation_energy_with_spin_orbit_eV_per_atom": -0.331, "band_gap_with_spin_orbit_eV": 0.0, "states_at_fermi_level_with_spin_orbit_per_eV_per_atom": 0.4, "dimensions_of_bonding": 3, "is_polar": false, "nearest_neighbours_Å": {"Au–S": 2.3, "Ni–S": 2.3}, "neighbours": {"Ni": "6 S at 2.30 Å [NiS₆ octahedron, angles 85 to 95°]", "Au": "2 S at 2.30 Å (180° apart)", "S": "1 Au at 2.30 Å and 3 Ni at 2.30 Å"}, "shortest_distances_of_other_pairs_Å": {"Ni–Ni": 3.41, "Au–Au": 3.41}, "lowest_mixture_of_other_formulas": [{"formula": "Ni3S4", "space_group": "Fd-3m", "share_of_atoms": 0.438, "formation_energy_eV_per_atom": -0.484, "structure_is_from": "the Materials Project"}, {"formula": "Au2S", "space_group": "Pn-3m", "share_of_atoms": 0.375, "formation_energy_eV_per_atom": -0.112, "structure_is_from": "the Materials Project"}, {"formula": "NiS2", "space_group": "Pa-3", "share_of_atoms": 0.188, "formation_energy_eV_per_atom": -0.429, "structure_is_from": "the Materials Project"}], "energy_above_that_mixture_meV_per_atom": -2}, "structure": {"cell": {"a": 3.41, "c": 20.977}, "sites": [["Ni", "3a", 0, 0, 0], ["Au", "3b", 0, 0, 0.5], ["S", "6c", 0, 0, 0.3904]], "relaxed_in": "r²SCAN", "before_relaxation": {"source": "a calculated one from the Alexandria database", "space_group": "R-3m", "cell": {"a": 3.416, "c": 21.074}, "sites": [["Ni", "3a", 0, 0, 0], ["Au", "3b", 0, 0, 0.5], ["S", "6c", 0, 0, 0.3891]]}}, "notes_on_the_results": {"notes": ["Through its 6 S, Ni shares edges with 6 Ni. That count leaves out Au.", "The Ni ions lie on a symmetry axis and, by a rough count from the net moment, may have their d level partly filled, and no run started from a Jahn–Teller distortion that alternates from ion to ion. So r²SCAN could have missed a gap that needs such a distortion, or an order of the orbitals or charges."]}, "run_times": {"relaxation_and_ground_state": ["The learned potential PET-OMat, first guess at the structure, which DFT may not use (4 atoms): 8 s on 4 vCPUs (AMD EPYC).", "r²SCAN single point, 8 runs: from 7 s (4 atoms, 196 k-points, spin-polarised) to 14 s (4 atoms, 1,600 k-points, spin-polarised, light settings) on 4 vCPUs (AMD EPYC), summing to 86 s.", "r²SCAN single point, 7 runs (spin-polarised): from 10 s (8 atoms, 392 k-points, light settings) to 36 s (16 atoms, 400 k-points, light settings) on 16 vCPUs (AMD EPYC), summing to 2.2 min.", "r²SCAN relaxation (4 atoms, 578 k-points, spin-polarised, 5 steps): 18 s on 4 vCPUs (AMD EPYC).", "r²SCAN relaxation, 3 runs (spin-polarised): from 10 s (8 atoms, 289 k-points, 5 steps) to 14 s (8 atoms, 270 k-points, 6 steps) on 16 vCPUs (AMD EPYC), summing to 36 s.", "r²SCAN single point with band energies (8 atoms, 1,600 k-points, bands at 165 k-points, spin-polarised): 23 s on 16 vCPUs (AMD EPYC).", "r²SCAN single point with density of states (8 atoms, 169 k-points, 1,352-point k-mesh for the density of states, spin-polarised): 13 s on 16 vCPUs (AMD EPYC).", "r²SCAN+SOC single point with density of states (8 atoms, 169 k-points, 1,352-point k-mesh for the density of states): 21 s on 16 vCPUs (AMD EPYC).", "Together these used 68 vCPU-minutes."]}}